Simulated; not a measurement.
{"molecule": "YH3", "what": "How yttrium trihydride ionises, takes up an electron and breaks into ions, in the gas", "formula": "H3Y", "about": "Each species is calculated as one molecule in vacuum, in its lowest form found. Molecules are chosen to fill series, and some have never been made.", "series": ["The ions of MH3, in the gas", "The ions of YH2X, in the gas", "The ions of YX3, in the gas", "The ions of YCp₃₋ₙHₙ, in the gas", "The ions of YHₙ, in the gas", "The ions of YH₃₋ₙEtₙ, in the gas", "The ions of YH₃₋ₙ(vinyl)ₙ, in the gas", "The ions of YH₃₋ₙClₙ, in the gas", "The ions of YH₃₋ₙ(NH2)ₙ, in the gas", "The ions of YH₃₋ₙ(NHMe)ₙ, in the gas", "The ions of YH₃₋ₙ(NMe2)ₙ, in the gas", "The ions of YH₃₋ₙ(OH)ₙ, in the gas", "The ions of YH₃₋ₙ(OMe)ₙ, in the gas", "The ions of YH₃₋ₙ(OEt)ₙ, in the gas", "Ions by the loss of H from MH3, in the gas", "Ions by the loss of H from YH2X, in the gas", "Ions by the loss of X from YH2X, in the gas", "Ions by the loss of X from YX3, in the gas", "Ions by the loss of H from YHₙ, in the gas"], "method": {"program": "PySCF 2.15.1, with density fitting. Our own code converges most of its orbitals, by direct minimisation, moves the atoms, and does some of its sums in a faster order.", "structures": "Relaxed in ωB97X-D3(BJ) and def2-TZVP (def2-SVP on C and H past 12 atoms), with core potentials beyond Kr, and with diffuse s and p functions for an anion. Differences of its forces gave the harmonic vibrations. Hirshfeld's charges and spins rest on spherical, spin-restricted Hartree–Fock atoms in their ground configurations, with fractional fillings.", "search": "A neutral's shapes, conformers and spins were searched with the learned potential OrbMol-v2, and then with DFT. Each ion was relaxed in its likely spins, first in def2-SVP, from the neutral's structure, from forms that the potential proposed and, with up to 8 atoms, from stretched and bent ones. It's the lowest form that any start reached, even if its bonds changed. Other isomers weren't searched for, and may lie lower.", "energies": "Differences of single points on those structures, with all electrons and scalar relativity (X2C), in x2c-TZVPPall with diffuse s, p and d functions (on H, x2c-TZVPall with a diffuse s). Each electronic state is the lowest found in ωB97X-D3(BJ), and the other methods start from it. Open shells are unrestricted, and so is a singlet where that was found to lower it. The main method is ωB97M-V, whose VV10 term is added after convergence, and B2GP-PLYP is a double hybrid. Each species has the spin that is lowest in ωB97M-V, unless all three other functionals put another lower. PBE0, and r²SCAN more so, tend to spread a hole or an extra electron too widely, which makes such ions too stable. An anion counts only if it holds its electron, in ωB97M-V and at its own structure, since the energy of one that doesn't depends on the basis.", "CCSD(T)": "On BHandHLYP's determinant of the same state, in x2c-QZVPPall with diffuse s to f functions (on H, x2c-TZVPPall with diffuse s and p). The empty orbitals are cut to the natural ones with fillings over about 10⁻⁴, and MP2 adds the rest. The valence is correlated, with the outer core of groups 1 to 12 and the filled d shell of groups 13 and 14. It isn't extrapolated to a complete basis.", "shared_terms": "Every method's value includes the same spin–orbit shift, from two-component X2C with Boettger's screening, in a split-valence basis, with 30% exact and 70% non-collinear Slater exchange, whose spin part is scaled where a transition metal's spin would otherwise change. In tests that scaling itself lowered a state by up to 0.14 eV (2% of an ionisation energy), and which states had it isn't recorded. The shift can also miss much of a degenerate level's lowering, which matters most in small radicals of heavy metals. Adiabatic values and thresholds are for 0 K, with the same unscaled zero-point energies. Vertical ones have none. An affinity is positive where the anion lies below the neutral.", "neutrals_whose_search_was_refined_in_PBE0-D3(BJ)_in_dft": ["YH3", "YH2"]}, "checks_against_measurements": ["On 24 measured vertical ionisation energies of transition metals' compounds (d⁰ and d¹⁰ halides and oxides, metallocenes and two carbonyls), ωB97M-V is off by a mean of 0.22 eV (2.3%), which passes the limit of 5% that was set beforehand, as do its trends. It had no case like this one, so this counts as unchecked.", "On 23 measured adiabatic ionisation energies of transition metals' compounds (small oxides, carbonyls, Cp compounds and three monofluorides), ωB97M-V is off by a mean of 0.22 eV (2.9%), which passes the limit of 5% that was set beforehand, as do its trends. It had no case like this one, so this counts as unchecked.", "On 36 measured adiabatic electron affinities of transition metals' compounds (mostly oxides and carbonyls, with only two halides), ωB97M-V is off by a mean of 0.20 eV (9.8%), which passes the limit of 12% that was set beforehand, as do its trends. It had no case like this one, so this counts as unchecked.", "On 14 measured vertical detachment energies (two thirds of them of metal halides' closed-shell anions), ωB97M-V is off by a mean of 0.13 eV (2.7%), but that is too few to judge. It gave no value for 1 more. Its mean signed error is -2.0%, and its largest is 0.22 eV. Its differences between related molecules are 17% off, and 5 of the 5 that are clearly not zero have the right sign. The other methods' mean errors are PBE0-D3(BJ) 11.1% on 14, r²SCAN-D4 15.0% on 14, B2GP-PLYP-D3(BJ) 5.4% on 14, CCSD(T) 1.2% on 14.", "On 16 measured thresholds of dissociative ionisation (of halomethanes, three hydrides and three carbonyls), ωB97M-V is off by a mean of 0.25 eV (2.1%), which passes the limit of 3% that was set beforehand, as do its trends. It had no case like this one, so this counts as unchecked.", "Vertical affinities and the other thresholds have no check of their own."], "check_of_the_search": "120 of these molecules, of up to 25 atoms, were drawn at random and calculated again from other starts, with twice the search. Of 63 main-group ones, 59 kept their ionisation energies and adiabatic affinity within 0.05 eV (about 0.5% of an ionisation energy), and in 1 a value changed by over 0.2 eV or only one search found the ion. Of 57 with a transition metal, 54 kept their ionisation energies and adiabatic affinity within 0.05 eV (about 0.5% of an ionisation energy), and in none a value changed by over 0.2 eV or only one search found the ion.", "check_in_a_second_code": "Psi4 1.11 repeated ωB97M-V's single points for 56 small molecules drawn at random, from its own first guess and with no search for the electronic state. Of 99 adiabatic ionisation energies and affinities, 88 agree within 0.02 eV (about 0.2% of an ionisation energy, or 1% of an affinity), and 9 differ by over 0.1 eV. In 8 of those Psi4's total energies are the higher, as they would be if it stopped in a higher state. The median difference is 0.3 meV. ", "doubts": ["Some of these results are doubtful; see the notes after them."], "ionisation": {"vertical_ionisation_energy": {"eV": {"ωB97M-V": 9.6, "PBE0-D3(BJ)": 9.22, "r²SCAN-D4": 9.03, "B2GP-PLYP-D3(BJ)": 9.44, "CCSD(T)": 9.58}, "agreement": "They agree on its sign, and span 0.57 eV (6% of ωB97M-V's).", "of_which_eV": {"spin–orbit": -0.01}}, "adiabatic_ionisation_energy": {"the_ion_is": "rearranged", "eV": {"ωB97M-V": 7.47, "PBE0-D3(BJ)": 7.31, "r²SCAN-D4": 7.27, "B2GP-PLYP-D3(BJ)": 7.4, "CCSD(T)": 7.56}, "agreement": "They agree on its sign, and span 0.29 eV (4% of ωB97M-V's).", "of_which_eV": {"zero-point": 0.14, "spin–orbit": 0.0}}, "the_ion's_relaxation_from_the_neutral's_structure_in_ωB97M-V_eV": -2.29, "the_orbital_that_is_emptied_in_ωB97M-V": {"percent_on": {"H 1s": 77, "Y 4d": 16, "beyond the free atoms' filled and partly filled shells": 6}, "rms_radius_Å": 1.9, "without_that_electron_it_is_a": "doublet"}, "notes": ["YH3⁺ has 1 new H–H contact at a bonding distance (0.78 Å).", "A spectrum is unlikely to show the adiabatic value, since that form is so unlike the neutral, and a barrier may lie between them.", "In the search's def2-SVP, the lowest form with the neutral's bonds is a doublet 1.8 eV higher, which may not be a minimum."]}, "attachment": {"vertical_electron_affinity": {"eV": {"ωB97M-V": 0.5, "PBE0-D3(BJ)": 0.69, "r²SCAN-D4": 0.8, "B2GP-PLYP-D3(BJ)": 0.56, "CCSD(T)": 0.54}, "agreement": "They agree on its sign, and span 0.30 eV (60% of ωB97M-V's).", "of_which_eV": {"spin–orbit": 0.0}}, "adiabatic_electron_affinity": {"eV": {"ωB97M-V": 0.72, "PBE0-D3(BJ)": 0.9, "r²SCAN-D4": 0.97, "B2GP-PLYP-D3(BJ)": 0.84, "CCSD(T)": 0.89}, "agreement": "They agree on its sign, and span 0.25 eV (35% of ωB97M-V's).", "of_which_eV": {"zero-point": 0.03, "spin–orbit": 0.0}}, "anion's_vertical_detachment_energy": {"eV": {"ωB97M-V": 0.86, "PBE0-D3(BJ)": 1.01, "r²SCAN-D4": 1.05, "B2GP-PLYP-D3(BJ)": 0.96, "CCSD(T)": 1.03}, "agreement": "They agree on its sign, and span 0.19 eV (22% of ωB97M-V's).", "of_which_eV": {"spin–orbit": 0.0}}, "the_ion's_relaxation_from_the_neutral's_structure_in_ωB97M-V_eV": -0.19, "the_extra_electron's_orbital_in_the_relaxed_anion_in_ωB97M-V": {"percent_on": {"Y 5s": 28, "Y 4d": 28, "H 1s": 7, "beyond the free atoms' filled and partly filled shells": 37}, "rms_radius_Å": 2.5, "without_that_electron_it_is_a": "singlet"}}, "breaking": {"a_threshold_is": "The least energy that an electron has to bring, for two parts at rest in their lowest forms. An ion can appear later than that, since no barrier or rate of breaking is calculated, and attachment happens only at the molecule's resonances, which aren't calculated either. A negative threshold means that the step gives out energy. To break a bond into neutrals or an ion pair, an electron usually has to excite the molecule first, which can take several eV more than the energy given. Only the breaks that are listed were calculated, and another, such as one within a ligand or the loss of H2 or HX, may need less.", "breaks": [{"parts": [{"species": "YH2", "name": "yttrium dihydride", "spins": {"YH2": "doublet", "YH2⁺": "singlet", "YH2⁻": "singlet"}, "in_ωB97M-V_eV": {"adiabatic ionisation energy": 6.14, "adiabatic electron affinity": 0.82}}, {"species": "H", "name": "hydrogen atom", "spins": {"H": "doublet", "H⁺": "singlet", "H⁻": "singlet"}, "in_ωB97M-V_eV": {"adiabatic ionisation energy": 13.45, "adiabatic electron affinity": 0.76}}], "thresholds": [{"bond dissociation energy at 0 K": "YH3 → YH2 + H", "eV": {"ωB97M-V": 3.12, "PBE0-D3(BJ)": 2.89, "r²SCAN-D4": 2.93, "B2GP-PLYP-D3(BJ)": 2.96, "CCSD(T)": 3.09}, "agreement": "They agree on its sign, and span 0.23 eV (7% of ωB97M-V's).", "of_which_eV": {"zero-point": -0.14, "spin–orbit": 0.0}}, {"dissociative ionisation": "e⁻ + YH3 → YH2⁺ + H + 2 e⁻", "eV": {"ωB97M-V": 9.26, "PBE0-D3(BJ)": 9.11, "r²SCAN-D4": 9.16, "B2GP-PLYP-D3(BJ)": 9.16, "CCSD(T)": 9.29}, "agreement": "They agree on its sign, and span 0.18 eV (2% of ωB97M-V's).", "of_which_eV": {"zero-point": -0.11, "spin–orbit": 0.0}, "dissociation_energy_of_YH3⁺_into_these_in_ωB97M-V_eV": 1.79}, {"dissociative ionisation": "e⁻ + YH3 → YH2 + H⁺ + 2 e⁻", "eV": {"ωB97M-V": 16.57, "PBE0-D3(BJ)": 16.53, "r²SCAN-D4": 16.54, "B2GP-PLYP-D3(BJ)": 16.54, "CCSD(T)": 16.69}, "agreement": "They agree on its sign, and span 0.16 eV (1% of ωB97M-V's).", "of_which_eV": {"zero-point": -0.14, "spin–orbit": 0.0}, "dissociation_energy_of_YH3⁺_into_these_in_ωB97M-V_eV": 9.1}, {"dissociative attachment": "e⁻ + YH3 → YH2⁻ + H", "eV": {"ωB97M-V": 2.3, "PBE0-D3(BJ)": 2.13, "r²SCAN-D4": 2.06, "B2GP-PLYP-D3(BJ)": 2.14, "CCSD(T)": 2.04}, "agreement": "They agree on its sign, and span 0.26 eV (11% of ωB97M-V's).", "of_which_eV": {"zero-point": -0.17, "spin–orbit": 0.0}, "dissociation_energy_of_YH3⁻_into_these_in_ωB97M-V_eV": 3.02}, {"dissociative attachment": "e⁻ + YH3 → YH2 + H⁻", "eV": {"ωB97M-V": 2.35, "PBE0-D3(BJ)": 2.31, "r²SCAN-D4": 2.25, "B2GP-PLYP-D3(BJ)": 2.45, "CCSD(T)": 2.37}, "agreement": "They agree on its sign, and span 0.20 eV (9% of ωB97M-V's).", "of_which_eV": {"zero-point": -0.14, "spin–orbit": 0.0}, "dissociation_energy_of_YH3⁻_into_these_in_ωB97M-V_eV": 3.07}, {"ion pair": "e⁻ + YH3 → YH2⁺ + H⁻ + e⁻", "eV": {"ωB97M-V": 8.5, "PBE0-D3(BJ)": 8.53, "r²SCAN-D4": 8.48, "B2GP-PLYP-D3(BJ)": 8.65, "CCSD(T)": 8.57}, "agreement": "They agree on its sign, and span 0.17 eV (2% of ωB97M-V's).", "of_which_eV": {"zero-point": -0.11, "spin–orbit": 0.0}}]}], "notes": ["In ωB97M-V the lowest dissociative ionisation here is e⁻ + YH3 → YH2⁺ + H + 2 e⁻, at 9.26 eV. It's the lowest in the other methods too.", "In ωB97M-V the lowest dissociative attachment here is e⁻ + YH3 → YH2⁻ + H, at 2.30 eV. It's the lowest in the other methods too."]}, "structures": [{"species": "YH3", "spin": "singlet", "in_ωB97X-D3(BJ)": {"parts": [{"part": "Y", "count": 1, "Hirshfeld_charge_e": 0.82}, {"part": "H", "count": 3, "distances_Å": {"Y–H": 1.993}, "Hirshfeld_charge_e": -0.27}], "angles_degrees": {"H–Y–H": [120]}, "zero_point_energy_eV": 0.35, "harmonic_wavenumbers_cm⁻¹": "100 564 564 1447 1447 1523", "atoms_Å": "Y 0.000 0.000 0.000; H -1.288 -0.832 -1.272; H 1.928 -0.497 -0.067; H -0.623 1.400 1.274"}}, {"species": "YH3⁺", "spin": "doublet", "⟨S²⟩_in_ωB97M-V": 0.75, "starts_relaxed": {"by the learned potential": 18, "by DFT": 8}, "in_ωB97X-D3(BJ)": {"parts": [{"part": "Y", "count": 1, "Hirshfeld_charge_e": 1.09, "Hirshfeld_spin": 0.88}, {"part": "H", "count": 2, "distances_Å": {"Y–H": 2.305}, "Hirshfeld_charge_e": 0.05, "Hirshfeld_spin": 0.06}, {"part": "H", "count": 1, "distances_Å": {"Y–H": 1.913}, "Hirshfeld_charge_e": -0.2, "Hirshfeld_spin": 0.0}], "angles_degrees": {"H–Y–H": [20, 104]}, "zero_point_energy_eV": 0.488, "harmonic_wavenumbers_cm⁻¹": "234 454 836 954 1618 3776", "atoms_Å": "Y 0.000 0.000 0.000; H -0.584 -0.890 -2.044; H 0.024 -0.449 -2.259; H -1.085 1.570 0.133"}}, {"species": "YH3⁻", "spin": "doublet", "⟨S²⟩_in_ωB97M-V": 0.75, "starts_relaxed": {"by the learned potential": 18, "by DFT": 7}, "in_ωB97X-D3(BJ)": {"parts": [{"part": "Y", "count": 1, "Hirshfeld_charge_e": -0.07, "Hirshfeld_spin": 0.96}, {"part": "H", "count": 3, "distances_Å": {"Y–H": 2.049}, "Hirshfeld_charge_e": -0.31, "Hirshfeld_spin": 0.01}], "angles_degrees": {"H–Y–H": [109]}, "zero_point_energy_eV": 0.322, "harmonic_wavenumbers_cm⁻¹": "433 466 467 1256 1259 1320", "atoms_Å": "Y 0.000 0.000 0.000; H -1.124 -0.303 -1.686; H 1.982 0.015 -0.529; H -0.478 1.831 0.786"}}], "notes_on_the_results": {"doubts": ["In the reference determinant of CCSD(T), YH2⁻ is a mixture of spins (⟨S²⟩ is 0.41, against 0.00 for a pure singlet), which makes CCSD(T) less sure."]}, "run_times": ["ωB97X-D3(BJ) relaxations of a neutral species, with its vibrations, and its single points in four functionals and with spin–orbit coupling, and its ions at that structure, its Hartree–Fock orbitals and its dipole in small fields, in PySCF, 3 runs (1 to 4 atoms): 6 to 140 s each on 4 vCPUs (AMD EPYC).", "CCSD(T) in a quadruple-zeta basis, in PySCF, 9 runs (1 to 4 atoms): 4 to 47 s each on 4 vCPUs (AMD EPYC).", "search over the ions' shapes, conformers and spins, with the learned potential OrbMol-v2, 2 runs (3 to 4 atoms): 18 to 20 s each on 4 vCPUs (AMD EPYC).", "ωB97X-D3(BJ) relaxations of a cation, with its vibrations, and its single points in four functionals and with spin–orbit coupling, in PySCF, 3 runs (1 to 4 atoms): 4 to 95 s each on 4 vCPUs (AMD EPYC).", "ωB97X-D3(BJ) relaxations of an anion, with its vibrations, and its single points in four functionals and with spin–orbit coupling, in PySCF, 3 runs (1 to 4 atoms): 4 to 126 s each on 4 vCPUs (AMD EPYC)."]}